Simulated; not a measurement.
{"material": "amorphous SiO₂/largely crystalline HfO₂ with an oxide layer of 75% Na and 25% Li", "family": "dipole layers between amorphous silica and largely crystalline hafnia", "design": {"dopant": "Li", "codopant": "Na", "share": 75}, "added_cations_1e14_per_cm2": {"Li": 1.81, "Na": 5.44}, "method": "Learned potentials made this structure. NEP89 quenched the two films, and PET-MAD relaxed them, and then, with every mass set to 25 u, melted the middle of the stack at 5000 K, held it at 3200 K for 4.5 ps, cooled it to 1400 K in 9 ps and then to 100 K, and relaxed it. r²SCAN at 500 eV (PAW, Γ point, dipole correction) then relaxed it for up to 12 steps, towards 0.12 eV/Å. Atoms tagged 0 stayed where the potentials put them, and those tagged 2 moved as one body. The undoped stacks' and crystalline oxides' values were calculated beforehand in the DFT code, with the same PAW files. A threshold shift is the vacuum step of a blank, which is the same stack with a layer of HfO₂, less this stack's.", "check_against_measurements": "This method missed its check: for six elements, differences between mean shifts were 0.32 V off, where 0.25 was allowed and predicting no change gives 0.44. That supports a large change's direction, and not its size. The other quantities are unchecked. No measured shift was compared for Li. No measured shift was compared for Na.", "limits": "There is no silicon channel, gate metal or fixed charge, and the layer was put at the interface by hand. The potentials have no explicit long-range electrostatics. PET-MAD's energies favour large dipoles more than r²SCAN's do, so it probably exaggerates differences between layers. The slab's free faces can set its gap. The melt's height is fixed by an assumed volume for each oxide, which the added thickness mostly repeats.", "note": "This is one small glass. Its step scatters from glass to glass by 0.6 to 1.2 V, depending on the layer, so only the mean of many is a prediction. A state's shares are as the DFT code divides it among the atoms, and another division would give other shares.", "zero_of_the_shifts": "The blank only adds HfO₂ to HfO₂, which should shift nothing, yet its vacuum step lies 0.26 ± 0.05 V from that of the stack with no layer, for an unknown cause. So the zero of these shifts is unsure by about that much, and those from the blank were mostly more negative than the measured ones.", "threshold_shift_of_all_cells_V": {"mean": -1.454, "standard_error": 0.088, "cells": 125, "mean_from_the_stack_with_no_layer": -1.189}, "r2SCAN": {"vacuum_step_hafnia_less_silica_eV": -1.896, "slab_gap_eV": 2.7, "highest_filled_state_shares": {"O": 0.93, "Si": 0.06, "Hf": 0.0, "Na": 0.01, "Li": 0.0}, "lowest_empty_state_shares": {"O": 0.39, "Si": 0.0, "Hf": 0.61, "Na": 0.0, "Li": 0.0}, "threshold_shift_V": 0.544, "largest_force_left_eV_per_angstrom": 0.381, "dopants": {"Li": {"effective_coordination_number": 3.42, "oxygen_bond_angstrom": 1.864, "share_of_its_oxygens_on_Si": 1.0, "share_of_its_oxygens_on_Hf": 0.0}, "Na": {"effective_coordination_number": 4.4, "oxygen_bond_angstrom": 2.354, "share_of_its_oxygens_on_Si": 0.82, "share_of_its_oxygens_on_Hf": 0.36}}, "Si_O_Si_bridges": 43, "oxygens_on_one_Si": 11, "O_O_bonds": 0}, "structure_from_the_learned_potentials": {"cell_angstrom": [10.5, 10.5, 27.0], "elements": "O O O O Si O O Si O Si O Si O O O O O Si Si O O Si Si Si O Si O O O Si O O O Si Si O O O Si O Si O O Si O Si O O Si O O O O O Si O O O O O O Si O Si Si O O O Si O O Si O O Hf O O O O O Hf O Hf Hf O O O Hf Hf O Hf Hf O O Hf Hf O O O O O O O O O Hf O O Hf Hf O O O O O O O Hf O O O Hf Hf Hf O Hf Hf O O O Hf O O O Hf O O O Hf O Hf O Hf O Na Na O Li Na O Li Na O Na O Na", "tags": "111010101100111010101010011111110101000001110000000000011001110011110001112212122212112122222111111122121221212212112121112111222212211221112122111111111111", "positions_angstrom": [[5.394, 4.386, 10.232], [9.154, 5.924, 8.975], [0.609, 4.507, 10.047], [5.884, 2.443, 5.331], [1.772, 3.423, 10.59], [0.564, 1.267, 5.246], [4.615, 1.868, 11.922], [8.22, 1.629, 8.131], [0.992, 7.0, 9.453], [4.083, 5.228, 10.113], [4.979, 0.571, 7.096], [3.121, 4.092, 7.514], [4.794, 7.907, 13.856], [10.103, 6.344, 11.617], [1.583, 8.21, 11.957], [8.508, 2.124, 5.091], [9.843, 8.913, 12.129], [9.2, 8.319, 5.708], [1.459, 8.41, 8.852], [8.0, 7.351, 5.102], [5.53, 0.765, 9.766], [5.835, 0.018, 8.349], [6.136, 6.974, 13.856], [1.862, 1.843, 8.608], [3.276, 1.653, 5.462], [4.325, 7.902, 8.841], [8.523, 2.153, 9.587], [3.244, 5.094, 8.724], [2.916, 4.65, 11.129], [0.192, 7.534, 12.569], [8.238, 3.91, 11.551], [0.238, 7.092, 14.098], [7.012, 6.582, 7.379], [10.401, 5.96, 10.035], [3.934, 6.487, 6.001], [5.482, 8.975, 8.587], [9.583, 1.3, 7.328], [5.411, 6.386, 5.306], [4.66, 1.943, 6.281], [0.157, 7.94, 5.059], [6.974, 6.236, 5.778], [1.278, 0.321, 12.14], [0.668, 9.545, 9.763], [8.386, 2.389, 11.232], [1.915, 0.639, 7.517], [9.534, 1.0, 5.724], [1.792, 3.168, 7.646], [2.84, 7.321, 5.142], [8.152, 7.243, 8.339], [7.395, 0.229, 7.943], [2.162, 9.77, 5.256], [4.149, 7.168, 7.442], [7.429, 4.682, 5.46], [3.195, 5.057, 6.226], [1.643, 8.293, 5.639], [0.53, 1.852, 14.28], [2.999, 8.758, 9.237], [9.048, 9.944, 5.457], [7.467, 2.858, 7.373], [0.895, 5.923, 17.325], [4.447, 6.868, 10.106], [5.706, 0.853, 11.469], [4.41, 3.12, 7.37], [1.981, 0.748, 5.871], [0.579, 1.706, 12.671], [0.72, 2.085, 9.705], [7.736, 8.032, 9.597], [2.983, 2.49, 9.68], [7.337, 3.072, 5.765], [9.196, 7.953, 7.311], [1.437, 8.235, 7.236], [0.701, 9.534, 11.398], [4.054, 0.447, 17.9], [7.183, 5.724, 17.751], [2.17, 0.402, 21.513], [0.418, 6.801, 21.937], [6.595, 6.216, 12.56], [2.173, 9.649, 19.929], [7.427, 8.425, 18.261], [5.671, 9.656, 19.925], [9.169, 0.403, 21.511], [5.67, 7.129, 20.126], [9.015, 9.799, 17.849], [5.67, 0.406, 21.51], [6.164, 6.091, 15.27], [5.674, 9.926, 12.274], [5.67, 1.879, 20.12], [7.568, 1.905, 16.428], [7.421, 8.243, 20.409], [7.421, 4.36, 21.882], [5.67, 5.655, 21.514], [0.422, 2.988, 20.411], [3.921, 4.36, 21.886], [0.377, 3.369, 18.129], [7.432, 7.306, 16.341], [0.451, 2.221, 16.216], [5.819, 8.761, 16.21], [3.991, 5.541, 17.388], [2.017, 8.418, 16.183], [2.3, 3.332, 16.15], [0.42, 4.358, 21.882], [9.171, 7.124, 20.116], [0.378, 8.803, 18.228], [7.423, 6.803, 21.936], [9.631, 1.711, 12.023], [7.421, 2.993, 20.408], [2.17, 7.121, 20.123], [9.13, 8.636, 16.246], [3.919, 8.241, 20.413], [9.056, 4.624, 17.674], [7.421, 9.61, 21.884], [0.419, 9.608, 21.88], [5.653, 2.889, 16.379], [2.17, 1.871, 20.121], [1.818, 0.85, 16.84], [3.928, 8.445, 18.316], [3.918, 6.801, 21.941], [5.61, 4.433, 17.765], [9.171, 1.874, 20.122], [7.522, 3.245, 18.232], [3.891, 3.147, 18.315], [2.279, 4.576, 17.792], [3.92, 2.992, 20.411], [5.793, 9.838, 14.35], [9.078, 3.347, 16.089], [2.293, 9.583, 17.751], [2.17, 5.652, 21.515], [5.67, 4.407, 19.927], [3.92, 1.551, 21.937], [3.922, 9.61, 21.886], [3.771, 1.832, 16.506], [7.419, 1.553, 21.935], [9.168, 9.652, 19.926], [9.515, 0.951, 16.882], [5.6, 9.694, 17.906], [9.171, 4.401, 19.925], [0.42, 1.55, 21.94], [9.111, 6.09, 16.228], [0.277, 7.424, 16.112], [7.144, 0.705, 14.955], [9.17, 5.654, 21.508], [7.198, 0.477, 17.818], [0.421, 8.238, 20.408], [2.172, 4.4, 19.93], [8.63, 5.145, 13.298], [9.97, 3.735, 8.305], [7.217, 1.368, 11.661], [4.771, 2.651, 10.151], [3.722, 3.482, 12.935], [1.51, 2.919, 12.128], [6.834, 5.032, 11.145], [3.851, 8.338, 11.903], [4.359, 0.554, 15.12], [7.581, 8.444, 11.685], [7.292, 8.127, 14.273], [3.986, 7.28, 15.938]]}, "structure_after_r2SCAN": {"cell_angstrom": [10.5, 10.5, 27.0], "elements": "O O O O Si O O Si O Si O Si O O O O O Si Si O O Si Si Si O Si O O O Si O O O Si Si O O O Si O Si O O Si O Si O O Si O O O O O Si O O O O O O Si O Si Si O O O Si O O Si O O Hf O O O O O Hf O Hf Hf O O O Hf Hf O Hf Hf O O Hf Hf O O O O O O O O O Hf O O Hf Hf O O O O O O O Hf O O O Hf Hf Hf O Hf Hf O O O Hf O O O Hf O O O Hf O Hf O Hf O Na Na O Li Na O Li Na O Na O Na", "tags": "111010101100111010101010011111110101000001110000000000011001110011110001112212122212112122222111111122121221212212112121112111222212211221112122111111111111", "positions_angstrom": [[5.412, 4.316, 10.008], [9.151, 5.881, 8.911], [0.622, 4.49, 10.084], [5.884, 2.443, 5.331], [1.8, 3.398, 10.6], [0.564, 1.267, 5.246], [4.974, 1.984, 11.93], [8.22, 1.629, 8.131], [0.996, 6.942, 9.411], [4.113, 5.182, 10.064], [4.979, 0.571, 7.096], [3.121, 4.092, 7.514], [4.528, 7.684, 13.678], [9.95, 6.311, 11.521], [1.498, 8.049, 11.931], [8.508, 2.124, 5.091], [9.828, 8.895, 12.161], [9.2, 8.319, 5.708], [1.465, 8.363, 8.845], [8.0, 7.351, 5.102], [5.455, 0.78, 9.727], [5.835, 0.018, 8.349], [5.755, 6.6, 13.755], [1.862, 1.843, 8.608], [3.276, 1.653, 5.462], [4.352, 7.876, 8.842], [8.476, 2.16, 9.598], [3.187, 5.094, 8.728], [2.988, 4.582, 11.132], [0.071, 7.435, 12.515], [8.058, 3.427, 11.878], [0.041, 6.901, 14.012], [7.012, 6.582, 7.379], [10.384, 5.924, 9.977], [3.934, 6.487, 6.001], [5.489, 8.974, 8.606], [9.583, 1.3, 7.328], [5.411, 6.386, 5.306], [4.66, 1.943, 6.281], [0.157, 7.94, 5.059], [6.974, 6.236, 5.778], [1.444, 0.18, 12.086], [0.65, 9.469, 9.762], [8.382, 2.033, 11.25], [1.915, 0.639, 7.517], [9.534, 1.0, 5.724], [1.792, 3.168, 7.646], [2.84, 7.321, 5.142], [8.152, 7.243, 8.339], [7.395, 0.229, 7.943], [2.162, 9.77, 5.256], [4.149, 7.168, 7.442], [7.429, 4.682, 5.46], [3.195, 5.057, 6.226], [1.643, 8.293, 5.639], [0.397, 1.614, 14.128], [3.002, 8.693, 9.273], [9.048, 9.944, 5.457], [7.467, 2.858, 7.373], [0.448, 5.614, 17.232], [4.497, 6.816, 10.08], [5.732, 0.746, 11.394], [4.41, 3.12, 7.37], [1.981, 0.748, 5.871], [0.634, 1.539, 12.541], [0.707, 2.082, 9.679], [7.76, 8.011, 9.617], [2.987, 2.438, 9.697], [7.337, 3.072, 5.765], [9.196, 7.953, 7.311], [1.437, 8.235, 7.236], [0.704, 9.438, 11.391], [3.779, 0.224, 17.626], [6.944, 5.472, 17.578], [1.874, 0.144, 21.257], [0.122, 6.543, 21.681], [5.948, 5.516, 12.636], [1.878, 9.391, 19.672], [7.122, 8.182, 18.027], [5.375, 9.398, 19.669], [8.873, 0.145, 21.255], [5.374, 6.871, 19.87], [8.696, 9.567, 17.598], [5.374, 0.148, 21.253], [5.683, 5.845, 15.272], [5.393, 9.816, 12.118], [5.374, 1.621, 19.863], [7.278, 1.673, 16.178], [7.125, 7.985, 20.153], [7.125, 4.103, 21.626], [5.374, 5.398, 21.258], [0.126, 2.73, 20.155], [3.626, 4.102, 21.629], [0.083, 3.072, 17.926], [7.133, 7.035, 16.146], [0.165, 1.98, 16.023], [5.579, 8.547, 15.966], [3.656, 5.332, 17.254], [1.734, 8.146, 15.993], [1.997, 3.12, 15.948], [0.124, 4.1, 21.626], [8.875, 6.866, 19.86], [0.073, 8.539, 17.965], [7.127, 6.545, 21.68], [9.732, 1.349, 11.81], [7.125, 2.735, 20.152], [1.874, 6.864, 19.867], [8.81, 8.389, 16.021], [3.623, 7.983, 20.157], [8.804, 4.39, 17.43], [7.125, 9.353, 21.628], [0.123, 9.35, 21.623], [5.352, 2.666, 16.111], [1.874, 1.614, 19.865], [1.531, 0.619, 16.643], [3.649, 8.216, 18.062], [3.622, 6.543, 21.685], [5.324, 4.235, 17.48], [8.876, 1.617, 19.865], [7.224, 2.994, 17.974], [3.607, 2.907, 18.058], [1.976, 4.334, 17.578], [3.624, 2.734, 20.154], [5.424, 9.618, 14.16], [8.802, 3.111, 15.842], [2.011, 9.352, 17.512], [1.874, 5.394, 21.258], [5.374, 4.149, 19.671], [3.624, 1.294, 21.681], [3.626, 9.352, 21.63], [3.464, 1.622, 16.251], [7.123, 1.295, 21.678], [8.872, 9.394, 19.67], [9.21, 0.702, 16.626], [5.31, 9.47, 17.66], [8.875, 4.143, 19.669], [0.124, 1.292, 21.684], [8.792, 5.825, 15.938], [-0.035, 7.19, 16.007], [6.834, 0.416, 14.752], [8.874, 5.396, 21.252], [6.904, 0.244, 17.571], [0.125, 7.98, 20.152], [1.877, 4.142, 19.674], [8.478, 4.945, 13.404], [10.003, 3.706, 8.28], [7.348, 0.793, 11.484], [4.794, 2.6, 10.096], [4.343, 3.787, 12.849], [1.482, 2.84, 12.107], [6.707, 4.537, 11.244], [3.699, 8.227, 11.712], [4.01, 0.306, 14.872], [7.616, 8.796, 11.604], [7.054, 7.598, 14.038], [3.682, 7.048, 15.768]]}, "run_times": ["melt and quench of 2 cells with the learned potential PET-MAD, 64 runs (156 atoms): 2,071 to 7,393 s each on 4 vCPUs (AMD EPYC, Intel Xeon).", "r²SCAN relaxation, 126 runs (156 atoms): 105 to 1,042 s each on 16 vCPUs (AMD EPYC, Intel Xeon).", "HSE06 single point, 4 runs (156 atoms): 309 to 415 s each on 16 vCPUs (AMD EPYC)."]}